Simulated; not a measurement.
{"material": "amorphous Zn₄₀In₂₈Sn₂₅Ga₇ oxide", "nominal_atomic_percent": {"Ga": 2.89, "In": 11.55, "O": 58.76, "Sn": 10.31, "Zn": 16.49}, "how_its_cells_were_made": "The learned potential PET-MAD-S 1.6 cooled 6 melts of about 97 atoms (starting temperature 3300 to 4100 K) at 73 to 91 K/ps, with its pressure corrected to DFT's, to 45% of their starting temperature, and then to 300 K in a few ps. VASP, in r²SCAN+rVV10 without spin, then relaxed each glass's atoms and volume at 0 K. Springs kept the hot anions from pairing. So fast a quench leaves more disorder than a real glass has, and the composition may really crystallise or unmix.", "cell": "Number 5 of 6. One cell's values scatter about the glass's.", "atoms_in_the_cell": {"Ga": 3, "In": 11, "O": 57, "Sn": 10, "Zn": 16}, "structure": {"method": "A learned potential's quench, last relaxed in r²SCAN+rVV10 by our DFT code.", "cubic_cell_side_angstrom": 10.762, "positions_angstrom": {"Ga": [[5.64, 5.35, 3.94], [6.48, 7.68, 9.9], [8.14, 3.55, 4.6]], "In": [[6.81, 8.28, 3.29], [4.43, 2.47, 3.12], [10.17, 6.56, 4.75], [1.28, 9.15, 6.16], [4.49, 10.75, 1.13], [7.96, 1.34, 6.81], [5.3, 10.72, 8.65], [7.42, 1.74, 1.4], [8.35, 10.34, 9.54], [8.86, 5.13, 10.1], [9.55, 9.71, 4.18]], "O": [[8.49, 1.65, 8.99], [2.53, 5.27, 7.99], [4.28, 6.22, 4.87], [7.02, 7.15, 8.21], [5.59, 9.03, 1.72], [0.28, 1.15, 7.78], [7.73, 3.62, 0.34], [1.38, 4.28, 2.11], [9.94, 8.66, 6.01], [6.66, 7.97, 5.54], [3.04, 9.62, 2.34], [6.94, 2.23, 5.21], [10.6, 8.73, 1.05], [2.57, 6.94, 2.18], [1.64, 9.28, 8.18], [9.47, 0.56, 5.5], [1.75, 3.02, 6.54], [9.07, 6.29, 6.57], [5.61, 4.05, 2.62], [6.97, 4.94, 5.13], [3.49, 10.36, 10.03], [0.62, 2.57, 4.01], [10.42, 4.19, 9.0], [10.26, 5.75, 0.83], [5.98, 1.36, 10.52], [10.54, 2.2, 0.9], [7.58, 10.08, 3.81], [4.55, 8.82, 7.94], [9.5, 4.81, 3.76], [1.45, 5.69, 5.09], [5.82, 1.07, 2.47], [6.05, 1.8, 7.79], [9.35, 3.12, 6.11], [9.32, 8.55, 8.98], [2.81, 4.74, 10.7], [4.69, 7.12, 10.3], [4.91, 5.88, 7.37], [8.55, 0.08, 0.82], [3.27, 8.6, 5.39], [3.64, 3.45, 4.84], [1.78, 7.35, 10.15], [5.9, 6.55, 2.56], [3.53, 0.93, 7.77], [0.85, 8.2, 4.21], [7.63, 6.63, 0.26], [1.81, 0.39, 5.46], [6.48, 9.49, 9.95], [7.72, 4.37, 8.38], [4.44, 0.79, 4.72], [5.45, 4.35, 10.03], [8.55, 2.56, 2.98], [0.32, 10.68, 10.1], [7.53, 10.11, 7.47], [1.76, 2.32, 9.68], [0.25, 10.63, 3.02], [3.22, 1.68, 1.69], [8.92, 7.72, 3.32]], "Sn": [[4.05, 5.5, 9.25], [1.89, 0.46, 8.89], [4.87, 7.7, 6.35], [6.71, 2.86, 9.37], [0.2, 1.8, 5.83], [1.51, 5.95, 0.8], [3.29, 1.78, 6.03], [10.48, 0.15, 1.19], [8.35, 8.22, 7.16], [10.31, 3.42, 2.51]], "Zn": [[6.45, 0.68, 4.3], [10.33, 2.19, 9.48], [1.81, 4.08, 4.13], [9.5, 4.58, 7.33], [9.23, 7.37, 1.43], [2.56, 7.05, 4.16], [4.3, 7.67, 1.65], [3.21, 8.47, 9.36], [0.31, 8.56, 9.74], [1.32, 8.82, 2.36], [3.15, 5.11, 6.18], [2.3, 2.93, 0.66], [3.18, 10.2, 4.1], [1.51, 3.75, 8.41], [6.3, 5.05, 1.06], [6.88, 5.49, 7.01]]}}, "density": {"method": "The volume that VASP's r²SCAN+rVV10 gave after the learned potential's quench.", "known_error": "It was 4% from the measured density (root mean square) in 45 oxide glasses and dense films.", "g_per_cm3": 6.15}, "thermal_conductivity": {"method": "Calculated by the harmonic theory of Allen and Feldman, in r²SCAN+rVV10 without spin, by our plane-wave PAW DFT code. That relaxed the cell's atoms again at its volume, to 0.003 eV/Å, and found its force constants by perturbation theory, at 500 eV and Γ. They were interpolated to 4×4×4 wavevectors, with the long-ranged forces of the Born charges. A mode's diffusivity sums its couplings to the others by the heat flux, and we gave that sum's delta function a Gaussian's standard deviation of 0.99 meV, which is four spacings of the lower half of the modes. The modes have Bose–Einstein statistics, and the structure is frozen at every temperature. Anharmonicity, the long free paths of sound waves, any electrons' heat and a film's interfaces are left out.", "known_error": "It usually reads low, and it failed its check on films. For about 55 bulk oxide glasses at room temperature, it gave a median 0.8 of the measured value, and 0.65 to 1.1 for eight in ten. About a quarter of those were measured as diffusivities, which we multiplied by our own heat capacities. For 19 oxide and nitride films the median was 0.8 too, but that range was 0.5 to 1.6, and it predicted the changes between one laboratory's films no better than assuming none. In–Zn and In–Ga–Zn oxides read 0.45 to 0.75, and no oxide of Hf or Zr could be checked. Other temperatures are nearly unchecked, and the cold values can be much lower still, as Si₃N₄'s was at 100 K.", "at_300_k_w_per_m_k": 0.783, "along_x_y_and_z_at_300_k_w_per_m_k": [0.732, 0.793, 0.823], "by_temperature_w_per_m_k": {"100 K": 0.451, "150 K": 0.587, "200 K": 0.678, "250 K": 0.74, "300 K": 0.783, "400 K": 0.834, "500 K": 0.861, "600 K": 0.878}}, "dielectric_response": {"method": "Perturbation theory in r²SCAN+rVV10 by our DFT code, on a shifted 2×2×2 mesh, with the ions' part from the harmonic modes at Γ. One soft mode can dominate that part in a cell.", "known_error": "These weren't themselves checked against measurements. In 356 oxide cells both constants were a median 2% above those of a method in VASP, whose static constant erred by about 25% against measured oxides. That one was 1.6 to 1.8 times too high for five of nine films with much La or Zr, and only 0.4 to 0.6 of the four highest measured constants, those of Nb₂O₅, SrTa₂O₆, LaLuO₃ and a bismuth borate.", "electronic_dielectric_constant": 4.31, "static_dielectric_constant": 14.7, "mean_born_charges_e": {"Ga": 2.98, "In": 3.25, "O": -2.07, "Sn": 3.89, "Zn": 2.16}}, "run_times": ["r²SCAN+rVV10 relaxation, perturbation theory with a field and Allen–Feldman sums in our DFT code (97 atoms): 648 s on 16 vCPUs (AMD EPYC)."]}